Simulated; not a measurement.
{"formula": "ThSi", "space_group": "Pnma", "property": "relaxed structure and ground state", "method": {"name": "r²SCAN", "program": "VASP 6.6.1", "in_general": "The crystal is relaxed with density functional theory in VASP, a plane-wave PAW code, using r²SCAN, a meta-GGA functional, with spin. DFT starts from a learned potential's guess (PET-MAD or PET-OMat) where that lies near the starting structure, and from the starting structure too where the guess goes far. A few collinear magnetic orders are tried wherever a moment survives, and the relaxation keeps the starting symmetry unless such an order lowers it. All this is at 0 K, for perfectly ordered crystals, without zero-point energy, spin–orbit coupling, a Hubbard U or long-range dispersion forces. VASP gives the energies, forces and stresses, and our own optimiser moves the atoms and the cell, with the stress corrected for the finite cutoff."}, "notes": ["Thorium has no stable isotope, so this crystal is radioactive."], "structure": {"cell": {"a": 7.978, "b": 4.134, "c": 5.917}, "sites": [["Th", "4c", 0.1802, 0.25, 0.1235], ["Si", "4c", 0.0381, 0.25, 0.6271]], "relaxed_in": "r²SCAN", "starting_structure": "a measured one from the Crystallography Open Database", "before_relaxation": {"space_group": "Pnma", "cell": {"a": 7.88, "b": 4.15, "c": 5.89}, "sites": [["Th", "4c", 0.18, 0.25, 0.13], ["Si", "4c", 0.03, 0.25, 0.61]]}}, "values": {"volume_Å3_per_atom": 24.39, "density_g_per_cm3": 8.86, "formation_energy_eV_per_atom": -0.719, "cohesive_energy_eV_per_atom": 6.02, "band_gap_eV": 0.0, "magnetic_order": "none"}, "measured": ["Measured at an unlisted temperature: a = 7.880 Å, b = 4.150 Å and c = 5.890 Å (Jacobson et al., Journal of the American Chemical Society 78, 4850, 1956; COD 4124657). The relaxed volume is 1.3% larger. In the measured cell, the relaxed fractional coordinates put every atom within 0.12 Å of its measured place. One Si atom's 2 nearest Si in the measured crystal lie at a mean of 2.49 Å, and in the relaxed one the same atoms lie at a mean of 2.63 Å. Either the calculation or the measurement may be at fault, since published coordinates are often much less sure than the cell."], "notes_on_the_results": {"notes": ["Relaxed ThSi: space group Pnma, 8 atoms in the primitive cell, 24.39 Å³ per atom, 8.86 g/cm³", "Neighbours: Th has 7 Si at 3.05 to 3.22 Å and 6 Th (4 at 3.78 and 2 at 3.83 Å). Si has 2 Si at 2.63 Å (104° apart) and 7 Th at 3.05 to 3.22 Å.", "Formation energy: −0.719 eV per atom, from fcc Th (space group Fm-3m) and Si (space group Fd-3m).", "Cohesive energy: 6.02 eV per atom, from free atoms. The elements' own are Th 5.92, Si 4.67. These all leave out spin–orbit coupling, which usually lowers a free atom's energy more than a bound one's, and so would probably lower the crystal's cohesive energy. Th's measured enthalpy of sublimation is 6.2 eV (the OECD NEA's Chemical Thermodynamics). The method's error in an element's own can carry over to a compound's.", "Magnetism: no moments. No lower state came from starting with parallel spins.", "Band gap (r²SCAN): none, so it is a metal. The density of states at the Fermi level, averaged over about 0.1 eV, is 0.54 per eV per atom."]}, "run_times": {"this_calculation": ["VASP, r²SCAN single point, 4 runs (8 atoms): from 88 s (36 k-points, spin-polarised, light settings) to 4.4 min (120 k-points, spin-polarised, light settings) on 4 vCPUs (AMD EPYC), summing to 12 min.", "The learned potential PET-OMat, finite-difference Hessian to precondition DFT's relaxation (8 atoms): 9 s on 4 vCPUs (Intel Xeon).", "VASP, r²SCAN relaxation (8 atoms, 108 k-points, 4 steps): 2.6 min on 16 vCPUs (Intel Xeon).", "VASP, r²SCAN single point with band energies (8 atoms, 240 k-points, bands at 135 k-points): 3.9 min on 16 vCPUs (AMD EPYC).", "Together these used 2.5 vCPU-hours."]}}